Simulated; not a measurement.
{"formula": "Sc3Ru2Rh", "space_group": "P4/mmm", "property": "optical response and colour of a metal", "method": {"name": "r²SCAN", "program": "dft", "known_error": "In our tests on 21 metals, its reflectance near 633 nm missed the measured one by 4 percentage points in the median, but by 19 to 28 in copper, TiN and AuAl₂, and in an earlier test by 38 in VN."}, "notes": ["The spectrum is that of independent particles, without local fields or spin–orbit coupling. The free electrons' damping isn't calculated, but taken as 0.1 eV. The transitions between bands are smeared by 0.1 eV, and their lifetimes, which would smooth peaks and dips, are left out.", "A reflectance is a flat surface's at normal incidence, and the colour is that of its mirror reflection in daylight. They and ε are means over polarisations. The film is free-standing and has that mean ε, and the sunlight is AM1.5G. The sphere is far smaller than the wavelength, and a value for a range is a mean over photon energy. The dip is the lowest clear local minimum from 390 to 750 nm, and its place is only rough.", "The lowest plasmon is taken as the first energy at which ε₁ rises through zero with an ε₂ under 2, or under 5 if that zero is sharp. The strongest peak of energy loss can lie far higher. Over 8 eV ε₁ often grazes zero, so the plasmon can be many eV wide, and another zero could have counted. Its energy hasn't been tested against measurement."], "structure": {"cell": {"a": 3.199, "c": 9.585}, "sites": [["Sc", "1a", 0, 0, 0], ["Sc", "2g", 0, 0, 0.3294], ["Ru", "2h", 0.5, 0.5, 0.1677], ["Rh", "1d", 0.5, 0.5, 0.5]], "relaxed_in": "r²SCAN", "starting_structure": "a calculated one from the Open Quantum Materials Database"}, "values": {"unscreened_plasma_energy_of_free_electrons_eV": 6.27, "least_unscreened_plasma_energy_over_polarisations_eV": 6.08, "polarisation_of_plasmon_and_onset": "none, as they are those of the mean ε", "lowest_plasmon_eV": 11.12, "interband_onset_eV": null, "reflectance_percent": {"450 nm": 38, "550 nm": 41, "633 nm": 38, "650 nm": 38}, "permittivity_at_633_nm": {"ε1": 2.3, "ε2": 10}, "dip_in_reflectance": {"wavelength_nm": 440, "reflectance_percent": 38}, "interband_ε2": {"0.5 eV": 51, "0.75 eV": 21, "1 eV": 12, "1.25 eV": 7.9, "1.5 eV": 6.3, "2 eV": 9.8, "3 eV": 12, "5 eV": 13}, "colour_CIELAB": {"L*": 70, "a*": -3, "b*": 2, "C*": 4}, "sunlight_absorbed_by_an_opaque_piece_percent": 41, "daylight_through_a_10_nm_film_percent": 36, "width_of_hyperbolic_range_eV": 0.0, "absorption_of_a_small_sphere_in_water_um2_per_um3": {"400 to 700 nm": 16, "700 to 1350 nm": 9.4}, "mean_interband_ε2_from_800_to_2500_nm": 16}, "ground_state": {"method": "r²SCAN", "program": "dft", "energy_above_hull_meV_per_atom": 1, "magnetic_order": "none"}, "notes_on_the_results": {"notes": ["The free electrons' plasma energy is 6.27 eV (6.4 across c and 6.1 along c). The mean ε₁ first rises through zero at 1.79 eV, but with an ε₂ of 9.2 that is too damped to count as a plasmon. The lowest zero that is sharp, or has little loss, is the plasmon at 11.12 eV.", "Up to 8 eV, the mean ε₂ of the transitions between bands has a local peak of 20 at 4.1 eV. It is already over 1 at 0.3 eV, the lowest energy that is looked at, so no onset is given. A clear window, in which it stays under 1 just above the plasmon, is looked for only where the plasmon lies under 5 eV.", "At 633 nm, depending on the polarisation, it reflects 35% across c and 45% along c, a contrast of 10 points.", "Between 0.5 and 5 eV, a small sphere of it in water absorbs with its most prominent peak at 1.70 eV, where its cross-section for each volume is 21 μm² per μm³ and ε is −3.2 + 7.6i for the polarisation that absorbs most. By 5 eV that cross-section has risen further, to 40. The sphere's plasmon needs ε₁ near −3.5 and a small ε₂.", "From 1.65 eV to 1.81 eV, ε₁ is negative for one polarisation and positive for another, and that is the widest of several such stretches. But to count as hyperbolic it has to be larger in size than ε₂ in both, and no such range is 0.05 eV wide. Within that stretch it comes nearest at 1.76 eV, where ε is −1.5 + 7.6i across c and 1.2 + 12i along c."]}, "run_times": {"this_property": ["r²SCAN single point with independent-particle optics (6 atoms, 588 k-points, 60 empty bands): 17 min on 4 vCPUs (AMD EPYC)."]}}